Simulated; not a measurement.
{"formula": "Cu2HgSiTe3Se", "space_group": "Cm", "property": "point defect", "of": {"defect": "Cu vacancy"}, "method": {"name": "r²SCAN+rVV10 supercell at one k-point, searched from several starting structures in PBEsol, corrected for its size, and set against HSE06's band edges", "program": "VASP 6.6.1, with our DFT code for the band edges and the permittivity, and pydefect 0.10.1 for the correction", "known_error": "This sort of defect wasn't checked systematically, but donors' levels deeper than 0.1 eV were 0.4 eV from measured ones on average, and anion vacancies' 0.6 eV; formation energies were 0.5 eV off for Schottky and Frenkel pairs, nearly all in halides, and a like calculation of neutral oxygen vacancies was 0.8 eV off."}, "notes": ["The remaining notes are on the crystal's structure and ground state.", "r²SCAN+rVV10 puts Cu's and Ag's filled d levels too high, so such a compound's gap is typically 0.6 to 1.1 eV too narrow, and can close.", "With spin–orbit coupling a gap in r²SCAN+rVV10 is usually too narrow, so it needn't be nearer the real one than the gap without."], "caution": "Some of these results are doubtful; see the notes after them.", "values": {"host_band_gap_eV": 0.7, "stable_charges": [0, -1], "transition_levels": [{"charges": "0/-1", "above_valence_band_eV": 0.02, "below_conduction_band_eV": 0.68, "kind": "shallow acceptor"}], "formation_energy_with_fermi_level_at_valence_band_top_eV": {"0": 0.41, "-1": 0.43}, "formation_energy_with_fermi_level_in_mid_gap_eV": 0.08, "growth_for_these_energies": {"favours_the_defect": "most", "chemical_potentials_from_elements_at_0_K_eV": {"Cu": -0.04}, "in_equilibrium_with": ["the phases into which the crystal would decompose, in its place", "solid Cu₄Si from our own calculations", "solid Cu₇Te₄ from OQMD", "solid Cu₃SiTe₄ from Alexandria"]}}, "structure": {"cell": {"a": 8.51, "b": 8.543, "c": 7.121, "beta": 126.05}, "sites": [["Cu", "4b", 0, 0.2365, 0], ["Hg", "2a", 0.5011, 0, 0.4891], ["Si", "2a", 0.0069, 0, 0.4757], ["Te", "2a", 0.6368, 0, 0.2091], ["Te", "4b", 0.1328, 0.2275, 0.7585], ["Se", "2a", 0.0989, 0, 0.2275]], "relaxed_in": "r²SCAN+rVV10", "starting_structure": "a calculated one from the Open Quantum Materials Database"}, "ground_state": {"method": "r²SCAN+rVV10", "program": "our DFT code", "energy_above_hull_meV_per_atom": 23, "magnetic_order": "none"}, "notes_on_the_results": {"notes": ["Charges from +1 to −1 were calculated, in a supercell of 48 atoms whose images lie 11.1 Å apart. There, at one mean-value k-point, away from Γ, VASP relaxed six defect structures with PBEsol, and then, with r²SCAN+rVV10, the best at each charge that the defect held. A relaxation stops, often at its first step in the second functional, once it is predicted to gain under 4 meV more in the first or 8 meV in the second, and that gain is counted. One that runs out of steps may have up to 50 meV left. The size correction (after Kumagai and Oba) uses a static permittivity of 12.6 to 16.6 by axis, from our DFT code's perturbation theory with r²SCAN. That functional gives this crystal a direct gap of only 0.27 eV, so the permittivity is a rough one, from a coarse k-mesh that avoids the points of high symmetry.", "Aligned by the mean electrostatic potential, HSE06's valence-band top lies 0.43 eV below r²SCAN+rVV10's, and its conduction-band bottom 0.14 eV above r²SCAN+rVV10's, whose gap is 0.14 eV with the supercell's settings. Spin–orbit coupling is left out, and may narrow that gap by up to a few tenths of an eV. Unless it is said below, a deep level stays put while those edges move, so its depth changes by that edge's shift.", "The level (0/−1) is shallow: no deeper state of its hole was found by a search that began in PBEsol, and a hydrogen-like model with a calculated band mass of 0.34 free-electron masses binds it by roughly 0.021 eV.", "At a charge of −1, its nearest Se (at first 2.41 Å away) moves about 0.05 Å inwards, and its 3 nearest Te (at first 2.56 Å away) move about 0.15 Å inwards.", "These energies put the crystal 23 meV per atom above its competing phases of other formulas, which is within the functional's error, so it is taken as level with them, which narrows the chemical potentials' range or fixes them.", "With the Fermi level less than 0.27 eV below the conduction-band bottom its energy is below zero, so it would form until it had pushed the Fermi level back."]}, "run_times": {"this_property": ["Our DFT code, r²SCAN single point, 2 runs (8 atoms): 12 s (48 k-points) and 28 s (200 k-points) on 4 vCPUs (AMD EPYC).", "Our DFT code, r²SCAN single point with band energies (8 atoms, 5×5×5 k-mesh, bands at 172 k-points): 15 s on 16 vCPUs (AMD EPYC).", "Our DFT code, r²SCAN single point with band energies, 3 runs (8 atoms): from 11 s (100 k-points, bands at 4 k-points) to 20 s (5×5×5 k-mesh, bands at 5 k-points) on 4 vCPUs, summing to 51 s.", "Our DFT code, HSE06 single point with band energies, 2 runs (8 atoms, 75 k-points): 2.1 min (bands at 2 k-points) and 2.1 min (bands at 5 k-points) on 16 vCPUs (AMD EPYC).", "Our DFT code, HSE06 single point (8 atoms, 75 k-points): 81 s on 16 vCPUs (AMD EPYC).", "Our DFT code, r²SCAN DFPT permittivity and Born charges with their ground state (8 atoms, 45 k-points): 13 min on 4 vCPUs (Intel Xeon 6975P-C).", "Our DFT code, r²SCAN DFPT Γ-point phonons with their ground state (8 atoms, 45 k-points): 39 min on 4 vCPUs (AMD EPYC 9R45).", "pydefect, finite-size charge corrections, 5 runs: 2 to 3 s each on 4 vCPUs (AMD EPYC), summing to 13 s.", "Its runs, timed or not, include those on the perfect crystal, and any on an element, but not those behind its hull of competing phases."]}}